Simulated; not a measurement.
{"formula": "Hf3N4", "space_group": "I-43d", "property": "the elastic constants, and the bulk, shear and Young's moduli", "method": {"name": "small strains, starting from the crystal as relaxed in PBE", "program": "our DFT code", "run_in": "PBE", "as_run": ["Our DFT code strained the relaxed crystal, in PBE."], "in_general": "The cell is strained slightly along each independent direction, its atoms are relaxed, and the elastic constants are read from the stresses, in the ground state's own method and magnetic order. The moduli are Hill's means for a dense polycrystal at 0 K. They say how a perfect crystal gives at first, and nothing of when it yields or breaks. Our DFT code, VASP or ABINIT gives the forces and stresses, and our own scripts fit the constants to them. Outside our DFT code they also relax the atoms, and they correct VASP's stress for its cutoff."}, "notes": ["Our DFT code strained the relaxed crystal, in PBE."], "values": {"bulk_modulus_in_GPa": 206, "shear_modulus_in_GPa": 116, "Young's_modulus_in_GPa": 292}, "structure": {"cell": {"a": 6.736}, "sites": [["Hf", "12a", 0.375, 0, 0.25], ["N", "16c", 0.0662, 0.0662, 0.0662]], "relaxed_in": "PBE", "starting_structure": "a measured one from the Crystallography Open Database"}, "notes_on_the_results": {"notes": ["Elastic constants in GPa (atoms relaxed under strains of about 1%): C₁₁ = 380, C₁₂ = 119, C₄₄ = 106.", "A polycrystal, by Hill's mean: bulk modulus 206 GPa, shear modulus 116 GPa, Young's modulus 292 GPa, Poisson's ratio 0.26."]}, "run_times": {"this_calculation": ["Our DFT code, PBE relaxation in a fixed cell for the elastic constants, 3 runs (14 atoms, 5×5×5 k-mesh): from 8 s (3 steps) to 41 s (5 steps) on 4 vCPUs, summing to 74 s."]}}